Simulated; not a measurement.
{"formula": "RbK2CrO4", "space_group": "Fmm2", "property": "altermagnetism and spin splitting", "method": {"name": "r²SCAN+U (U = 1 eV on Cr)", "program": "dft", "known_error": "Its classing of a given order agreed with a second analysis for all 137 antiferromagnets in our tests, so it is as sure as the calculated order and structure."}, "notes": ["These values belong to the calculated collinear order, which may well not be the real one, and another order would have others.", "The remaining notes are on the crystal's structure and ground state.", "r²SCAN+U can choose the wrong magnetic order, or give one to a crystal that really has none."], "caution": "The crystal's structure or ground state is in some doubt; see the notes after the results.", "structure": {"cell": {"a": 8.288, "b": 9.815, "c": 7.213}, "sites": [["Rb", "4a", 0, 0, 0], ["K", "8b", 0.25, 0.25, 0.1963], ["Cr", "4a", 0, 0, 0.5066], ["O", "8c", 0, 0.1515, 0.3885], ["O", "8d", 0.1674, 0, 0.6431]], "relaxed_in": "r²SCAN+U (U = 1 eV on Cr)", "starting_structure": "a calculated one from the Alexandria database"}, "values": {"is_altermagnet": false, "largest_spin_moment_within_a_sphere_μB": 0.77}, "ground_state": {"method": "r²SCAN+U", "program": "dft", "energy_above_hull_meV_per_atom": 38, "magnetic_order": "antiferromagnetic", "kind_of_order_is_decided_in_this_method": false}, "notes_on_the_results": {"notes": ["In the calculated order, spins are opposed in all of the Cr–Cr pairs at 5.49 Å and in all at 6.09 Å. The real crystal's pattern can be another.", "It isn't an altermagnet, since a translation takes one spin's atoms to the other's, which makes the two spins' bands the same at every k-point. None of the orders that were searched is one.", "The remaining notes are on the crystal's structure and ground state.", "The magnetic order is undecided, since the lowest states are too close to rank with confidence.", "The gap depends on the order: in r²SCAN+U and on the same k-points, another state, with a net moment of 1.0 μB per formula unit, has a gap that is 0.14 eV narrower.", "In our tests on oxides of tetravalent or pentavalent Cr, so narrow a gap in r²SCAN with a U was typically a quarter of HSE06's. So it may be several times too narrow, though the only one that we could set against measurement was too wide."]}}